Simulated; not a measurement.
{"formula": "V6Mn7", "space_group": "R-3m", "property": "electric field gradients and quadrupole couplings", "method": {"name": "r²SCAN", "program": "dft", "known_error": "In our tests on 74 crystals, none a known magnet or with a U, 83 quadrupole couplings lay typically 10% from the measured ones, but small ones can be far off, and in four salts with nearly degenerate d orbitals Fe's Mössbauer splittings were mostly 1.6 to 3 times too large."}, "notes": ["The gradients are for atoms at rest. Vzz is the tensor's principal value of largest size. A coupling is the size of eQVzz/h, for the isotope's tabulated quadrupole moment Q (Stone, IAEA, INDC(NDS)-0833, 2021). A site's number counts its element's sites in the structure's order.", "The gradients are those of the magnetic state, whose order, uneven filling of the orbitals or slight distortion can give a site a gradient or an asymmetry that the structure's symmetry forbids. Where it makes a site's atoms differ, the largest is given. An NQR line leaves out the hyperfine field of that order, which would split it.", "The remaining notes are on the crystal's structure and ground state.", "r²SCAN can give a metal moments that are too large, or that the real one lacks, and can choose the wrong order."], "caution": "Some of these results are doubtful; see the notes after them.", "structure": {"cell": {"a": 4.826, "c": 24.799}, "sites": [["V", "6c", 0, 0, 0.1666], ["V", "6c", 0, 0, 0.3509], ["V", "6c", 0, 0, 0.4568], ["Mn", "3a", 0, 0, 0], ["Mn", "18h", 0.1644, 0.8356, 0.7434]], "relaxed_in": "r²SCAN", "starting_structure": "a guess, made by putting other elements into a structure that a learned potential had relaxed, and scaling its cell"}, "values": {"sites": {"V1": {"Vzz_1e21_V_per_m2": -5.07, "asymmetry": 0.0, "Vzz_axis": "along c", "isotope": "51V", "quadrupole_coupling_size_MHz": 6.38, "highest_NQR_line_MHz": 1.37}, "V2": {"Vzz_1e21_V_per_m2": -0.6, "asymmetry": 0.0, "Vzz_axis": "along c (towards a neighbouring V)", "isotope": "51V", "quadrupole_coupling_size_MHz": 0.753, "highest_NQR_line_MHz": 0.161}, "V3": {"Vzz_1e21_V_per_m2": 6.88, "asymmetry": 0.0, "Vzz_axis": "along c (towards a neighbouring V)", "isotope": "51V", "quadrupole_coupling_size_MHz": 8.66, "highest_NQR_line_MHz": 1.85}, "Mn1": {"Vzz_1e21_V_per_m2": -0.49, "asymmetry": 0.0, "isotope": "55Mn", "quadrupole_coupling_size_MHz": 3.95, "highest_NQR_line_MHz": 1.18}, "Mn2": {"Vzz_1e21_V_per_m2": -3.18, "asymmetry": 0.26, "isotope": "55Mn", "quadrupole_coupling_size_MHz": 25.4, "highest_NQR_line_MHz": 7.51}}}, "ground_state": {"method": "r²SCAN", "program": "dft", "energy_above_hull_meV_per_atom": 265, "magnetic_order": "ferrimagnetic"}, "notes_on_the_results": {"notes": ["By Löwdin's projections, V1's d orbitals hold 3.91 electrons, and dxy + dx²−y² − (dxz + dyz)/2 − dz² is −0.11, with z along the axis of Vzz; V2's d orbitals hold 3.91 electrons, and dxy + dx²−y² − (dxz + dyz)/2 − dz² is +0.04, with z along the axis of Vzz; V3's d orbitals hold 4.06 electrons, and dxy + dx²−y² − (dxz + dyz)/2 − dz² is −0.26, with z along the axis of Vzz. These counts move charge from anions to cations, so they compare only between sites with like neighbours, and to about 0.03 electron. A positive imbalance makes Vzz more positive, but uneven p orbitals, which aren't counted, often outweigh it.", "At Mn1 and Mn2, a coarser mesh of k-points may change the gradient by up to a quarter, or by 0.04 × 10²¹ V/m² where it is small."]}, "run_times": {"this_property": ["r²SCAN single point with electric field gradients, 2 runs (13 atoms, spin-polarised): 23 s (500 k-points) and 48 s (1,323 k-points) on 16 vCPUs (AMD EPYC).", "r²SCAN single point (13 atoms, 500 k-points, spin-polarised): 39 s on 16 vCPUs (AMD EPYC).", "Together these used 29 vCPU-minutes."]}}